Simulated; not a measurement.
{"formula": "NbMnP", "space_group": "Pnma", "property": "relaxed structure and formation energy", "method": {"name": "r²SCAN", "program": "dft", "known_error": "On magnetic metals in our tests, it missed measured formation enthalpies by 0.08 eV per atom and volumes by 2% on average. Its competing phases and elements may have used any of our builds. Put on one zero, their energies agreed within 0.13 meV per atom in nine of ten, but about one magnetic run in fifty ended in another state."}, "notes": ["A learned potential took the relaxation's first steps, and DFT finished it. No distortion of lower symmetry was looked for, except any that an order of spins or orbitals brings, so the crystal may be unstable against one.", "The hull is built from a list of measured and predicted phases of these elements, in the same method. Most of those were relaxed by a learned potential and then loosely by DFT, which in a few left the potential's cell as it was.", "In our tests the cohesive energies of 22 transition metals missed by 0.4 eV per atom on average, and a compound carries its elements' errors in proportion.", "The states at the Fermi level are averaged over about 0.1 eV.", "The formation energy is relative to bcc Nb, antiferromagnetic δ-Mn (lower in r²SCAN than its usual form) and black P (measured enthalpies usually start from red P or else from white P, which lies higher).", "Our list of phases has no other structure of this formula, so none was compared.", "r²SCAN can give a metal moments that are too large, or that the real one lacks, and can choose the wrong order."], "values": {"formation_energy_eV_per_atom": -0.86, "energy_above_hull_meV_per_atom": 0, "cohesive_energy_eV_per_atom": 5.21, "band_gap_eV": 0.0, "states_at_fermi_level_per_eV_per_atom": 0.51, "unenhanced_sommerfeld_coefficient_mJ_per_K2_per_mol_of_atoms": 1.2, "density_g_per_cm3": 7.34, "volume_Å3_per_atom": 13.48, "magnetic_order": "antiferromagnetic", "kind_of_order_is_decided_in_this_method": true, "net_moment_μB_per_formula_unit": 0.0, "dimensions_of_bonding": 3, "is_polar": false, "nearest_neighbours_Å": {"Mn–P": 2.34, "Nb–P": 2.57}, "neighbours": {"Nb": "5 P (2 at 2.57, 2 at 2.61 and 1 at 2.65 Å), 6 Mn at 2.80 to 3.00 Å and 4 Nb (2 at 3.06 and 2 at 3.35 Å)", "Mn": "4 P (2 at 2.34, 1 at 2.37 and 1 at 2.41 Å), 2 Mn at 2.63 Å and 6 Nb at 2.80 to 3.00 Å [MnP₄ tetrahedron, angles 96 to 120°]", "P": "4 Mn (2 at 2.34, 1 at 2.37 and 1 at 2.41 Å) and 5 Nb (2 at 2.57, 2 at 2.61 and 1 at 2.65 Å)"}, "lowest_mixture_of_other_formulas": [{"formula": "Nb5Mn4P4", "space_group": "I4/m", "share_of_atoms": 0.722, "formation_energy_eV_per_atom": -0.798, "structure_is_by_analogy": true}, {"formula": "Mn2P", "space_group": "Pnma", "share_of_atoms": 0.167, "formation_energy_eV_per_atom": -0.553, "structure_is_by_analogy": true}, {"formula": "NbP", "space_group": "I4_1md", "share_of_atoms": 0.111, "formation_energy_eV_per_atom": -1.107, "structure_is_from": "the Materials Project"}], "energy_above_that_mixture_meV_per_atom": -68}, "structure": {"cell": {"a": 6.22, "b": 3.504, "c": 7.421}, "sites": [["Nb", "4c", 0.0332, 0.25, 0.1669], ["Mn", "4c", 0.1392, 0.25, 0.5611], ["P", "4c", 0.267, 0.25, 0.8678]], "relaxed_in": "r²SCAN", "before_relaxation": {"source": "a calculated one from the Materials Project", "space_group": "Pnma", "cell": {"a": 6.26, "b": 3.51, "c": 7.502}, "sites": [["Nb", "4c", 0.0344, 0.25, 0.1686], ["Mn", "4c", 0.1419, 0.25, 0.5585], ["P", "4c", 0.2691, 0.25, 0.8653]]}}, "measured": ["The measured magnetic order is antiferromagnetic, noncollinear, with the cell not enlarged (quoted by Kotegawa et al., arXiv:2305.02028, 2023).", "The measured ordered moment of its Mn atoms is 1.2 μB (quoted by Kotegawa et al., arXiv:2305.02028, 2023).", "The measured Néel temperature is 233 K (quoted by Kotegawa et al., arXiv:2305.02028, 2023).", "A real order can be non-collinear, or repeat over a longer distance than any of the few arrangements that are calculated.", "An ordered moment that is measured by neutrons includes the orbital part, and in an antiferromagnet is lowered by zero-point fluctuations of the spins, while a calculated one is the spin within a sphere."], "notes_on_the_results": {"notes": ["Through its 5 P, Nb shares edges with 6 Nb and 6 Mn, and corners with 8 Nb (Nb–P–Nb 138°) and 8 Mn. Through its 4 P, Mn shares edges with 6 Nb and 2 Mn, and corners with 8 Nb and 8 Mn (Mn–P–Mn 97 to 131°).", "The Mn₂P in the mixture lies 18 meV per atom below a measured form, which is in space group P-62m (COD 1539073).", "The relaxed crystal is itself among the listed phases, one from the Materials Project, and the Materials Project or the COD lists a sample in its space group."]}, "run_times": {"relaxation_and_ground_state": ["r²SCAN single point, 16 runs (12 atoms): from 15 s (240 k-points, spin-polarised, light settings) to 58 s (270 k-points, spin-polarised, light settings) on 4 vCPUs, summing to 8.7 min.", "r²SCAN single point, 3 runs (24 atoms, spin-polarised, light settings): from 3 s (160 k-points) to 3 s (144 k-points) on one H100 GPU, summing to 10 s.", "r²SCAN single point, 9 runs (spin-polarised): from 6 s (12 atoms, 240 k-points, light settings) to 53 s (24 atoms, 144 k-points, light settings) on 16 vCPUs, summing to 3.0 min.", "r²SCAN relaxation (12 atoms, 270 k-points, spin-polarised, 8 steps): 4 s on one H100 GPU.", "r²SCAN relaxation, 2 runs (12 atoms, 240 k-points, spin-polarised): 12 s (5 steps) and 16 s (6 steps) on 16 vCPUs (AMD EPYC).", "r²SCAN single point with band energies (12 atoms, 540 k-points, bands at 395 k-points, spin-polarised): 4 s on one H100 GPU.", "Together these used 90 vCPU-minutes and 18 s of an H100."]}}